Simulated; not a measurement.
{"material": "amorphous SiO₂/largely crystalline HfO₂ with an oxide layer of 50% Mg and 50% Nb", "family": "dipole layers between amorphous silica and largely crystalline hafnia", "design": {"dopant": "Nb", "codopant": "Mg", "share": 50}, "added_cations_1e14_per_cm2": {"Mg": 3.63, "Nb": 3.63}, "method": "Learned potentials made this structure. NEP89 quenched the two films, and PET-MAD relaxed them, and then, with every mass set to 25 u, melted the middle of the stack at 5000 K, held it at 3200 K for 4.5 ps, cooled it to 1400 K in 9 ps and then to 100 K, and relaxed it. r²SCAN at 500 eV (PAW, Γ point, dipole correction) then relaxed it for up to 12 steps, towards 0.12 eV/Å. Atoms tagged 0 stayed where the potentials put them, and those tagged 2 moved as one body. The undoped stacks' and crystalline oxides' values were calculated beforehand in the DFT code, with the same PAW files. A threshold shift is the vacuum step of a blank, which is the same stack with a layer of HfO₂, less this stack's.", "check_against_measurements": "This method missed its check: for six elements, differences between mean shifts were 0.32 V off, where 0.25 was allowed and predicting no change gives 0.44. That supports a large change's direction, and not its size. The other quantities are unchecked. No measured shift was compared for Nb.", "limits": "There is no silicon channel, gate metal or fixed charge, and the layer was put at the interface by hand. The potentials have no explicit long-range electrostatics. PET-MAD's energies favour large dipoles more than r²SCAN's do, so it probably exaggerates differences between layers. The slab's free faces can set its gap. The melt's height is fixed by an assumed volume for each oxide, which the added thickness mostly repeats.", "note": "This is one small glass. Its step scatters from glass to glass by 0.6 to 1.2 V, depending on the layer, so only the mean of many is a prediction. A state's shares are as the DFT code divides it among the atoms, and another division would give other shares.", "zero_of_the_shifts": "The blank only adds HfO₂ to HfO₂, which should shift nothing, yet its vacuum step lies 0.26 ± 0.05 V from that of the stack with no layer, for an unknown cause. So the zero of these shifts is unsure by about that much, and those from the blank were mostly more negative than the measured ones. This layer's mean shift is negative from the blank and positive from the stack with no layer, so the calculation doesn't show which way it moves a threshold.", "threshold_shift_of_all_cells_V": {"mean": -0.062, "standard_error": 0.082, "cells": 128, "mean_from_the_stack_with_no_layer": 0.203}, "r2SCAN": {"vacuum_step_hafnia_less_silica_eV": -1.425, "slab_gap_eV": 2.952, "highest_filled_state_shares": {"O": 0.94, "Si": 0.02, "Hf": 0.03, "Mg": 0.01, "Nb": 0.0}, "lowest_empty_state_shares": {"O": 0.31, "Si": 0.0, "Hf": 0.03, "Mg": 0.0, "Nb": 0.65}, "threshold_shift_V": -0.503, "largest_force_left_eV_per_angstrom": 0.111, "dopants": {"Mg": {"effective_coordination_number": 3.9, "oxygen_bond_angstrom": 1.987, "share_of_its_oxygens_on_Si": 0.5, "share_of_its_oxygens_on_Hf": 0.36}, "Nb": {"effective_coordination_number": 4.97, "oxygen_bond_angstrom": 1.951, "share_of_its_oxygens_on_Si": 0.25, "share_of_its_oxygens_on_Hf": 0.55}}, "Si_O_Si_bridges": 43, "oxygens_on_one_Si": 10, "O_O_bonds": 0}, "structure_from_the_learned_potentials": {"cell_angstrom": [10.5, 10.5, 29.0], "elements": "O O O O Si O O Si Si Si O O Si O O O O Si Si O O O O O Si Si O Si O O O O O Si Si Si O Si Si Si Si O O O O O O Si O O O O O O O O O O Si Si Si O O Si O O Si O O O Si O O O O O Hf O O Hf O O O O Hf O O O O O O O Hf O Hf O Hf O O Hf O O Hf Hf Hf Hf O Hf Hf O O Hf O O Hf O O O O O O Hf Hf O Hf O O O O O Hf Hf Hf O O Hf O Hf O O Hf O O O Mg O O O Mg Nb Mg O O O O O O Nb Nb O Nb O O O O Mg", "tags": "1011010000011000100100010110010101111111100011011001010111101110100100012111122221221221111122111222111211122112121221212111211212122222122112221111111111111111111111", "positions_angstrom": [[0.499, 7.773, 9.941], [8.428, 9.501, 7.474], [1.22, 2.382, 9.703], [9.895, 9.652, 14.656], [6.46, 1.243, 5.998], [9.919, 5.369, 10.269], [7.334, 5.438, 5.715], [0.918, 10.482, 6.512], [5.293, 10.36, 8.242], [8.407, 6.592, 6.173], [3.147, 2.494, 6.081], [8.846, 2.547, 14.322], [8.636, 5.006, 11.292], [2.041, 4.934, 6.051], [6.105, 4.55, 7.964], [6.341, 0.931, 7.59], [4.979, 10.375, 9.813], [0.314, 2.493, 8.324], [7.405, 8.448, 8.17], [2.387, 9.597, 9.928], [0.814, 1.424, 7.234], [8.409, 8.034, 5.342], [5.873, 8.886, 7.781], [5.105, 5.269, 10.226], [0.693, 5.272, 6.919], [3.892, 9.454, 10.646], [6.065, 3.969, 12.616], [3.574, 0.929, 6.126], [9.287, 2.164, 8.718], [4.91, 2.968, 10.172], [3.861, 0.274, 7.602], [3.691, 10.129, 12.134], [2.281, 0.068, 5.614], [0.92, 9.219, 9.353], [1.056, 7.424, 13.541], [2.114, 4.9, 11.998], [8.33, 2.928, 18.151], [0.707, 6.197, 9.729], [8.594, 9.836, 10.482], [9.211, 4.112, 14.339], [2.247, 10.186, 12.837], [7.872, 6.982, 7.665], [10.147, 10.115, 5.563], [5.003, 0.852, 5.328], [4.481, 8.001, 10.753], [8.617, 9.217, 11.975], [0.218, 3.897, 7.583], [8.653, 2.186, 10.233], [1.473, 0.922, 12.121], [9.927, 5.966, 6.148], [1.153, 6.205, 8.146], [7.996, 3.63, 10.565], [7.592, 0.254, 5.337], [1.534, 8.712, 12.667], [3.555, 4.084, 8.091], [7.823, 0.773, 10.361], [1.733, 5.989, 13.151], [7.309, 9.935, 14.156], [0.867, 2.187, 11.313], [6.264, 4.364, 6.333], [5.019, 4.069, 11.457], [10.104, 10.061, 9.897], [1.969, 5.612, 10.557], [4.898, 4.13, 9.005], [9.779, 2.004, 11.385], [6.743, 2.852, 5.883], [3.355, 4.049, 6.466], [3.619, 4.397, 12.213], [0.94, 9.397, 7.716], [4.732, 4.597, 5.777], [8.635, 9.6, 5.865], [7.639, 8.676, 9.752], [4.548, 9.618, 21.857], [2.962, 2.307, 17.867], [8.874, 7.66, 16.207], [0.615, 4.437, 19.949], [9.682, 4.452, 18.56], [7.317, 0.872, 23.617], [2.019, 9.616, 21.651], [0.777, 2.618, 23.239], [7.316, 7.874, 23.628], [5.734, 9.747, 18.028], [7.316, 4.367, 23.623], [4.873, 4.372, 23.665], [4.454, 0.854, 18.442], [4.873, 7.866, 23.668], [4.552, 2.62, 21.852], [5.818, 4.653, 19.246], [5.897, 0.947, 19.867], [8.32, 4.474, 20.101], [0.666, 0.727, 19.393], [5.891, 2.102, 15.081], [6.022, 2.619, 23.246], [9.795, 9.618, 21.86], [7.534, 1.226, 14.99], [3.114, 4.258, 19.806], [6.854, 2.792, 19.508], [4.874, 0.871, 23.668], [7.268, 6.127, 21.668], [6.02, 9.618, 23.249], [0.509, 6.003, 17.858], [0.668, 7.811, 19.708], [9.463, 1.137, 18.11], [0.771, 6.119, 23.241], [1.774, 2.585, 19.524], [1.77, 9.539, 19.467], [3.154, 0.857, 20.024], [3.433, 7.868, 22.136], [6.016, 6.119, 23.249], [8.105, 0.798, 16.757], [0.321, 2.871, 18.01], [8.68, 7.87, 22.15], [0.738, 8.996, 17.468], [7.266, 9.62, 21.664], [7.009, 6.181, 19.613], [4.55, 6.12, 21.849], [10.129, 4.372, 23.67], [5.396, 2.605, 18.011], [2.07, 7.872, 23.615], [5.891, 7.884, 19.78], [9.796, 6.122, 21.856], [1.945, 6.06, 19.506], [7.155, 9.73, 19.536], [3.192, 7.872, 19.973], [3.436, 4.37, 22.133], [8.384, 1.005, 19.943], [8.833, 9.596, 18.381], [2.023, 2.621, 21.651], [1.419, 7.644, 15.133], [2.07, 4.365, 23.608], [4.534, 8.02, 18.319], [3.438, 0.869, 22.134], [8.684, 4.371, 22.148], [10.13, 0.87, 23.668], [9.799, 2.622, 21.856], [0.775, 9.616, 23.241], [8.441, 7.774, 19.99], [8.687, 0.87, 22.145], [2.07, 0.866, 23.605], [8.347, 6.008, 18.011], [9.688, 7.787, 18.27], [2.02, 6.125, 21.655], [10.127, 7.867, 23.672], [7.272, 2.624, 21.662], [1.279, 2.839, 16.278], [7.103, 7.283, 14.311], [6.064, 7.114, 17.178], [9.21, 4.664, 12.805], [6.025, 6.957, 10.731], [7.426, 6.546, 16.025], [1.303, 5.781, 15.968], [3.526, 6.182, 18.075], [3.226, 9.621, 18.013], [5.261, 4.721, 16.252], [7.629, 6.216, 11.33], [1.251, 3.539, 12.114], [2.261, 10.386, 14.476], [4.152, 4.222, 17.583], [0.883, 9.767, 15.697], [0.046, 4.34, 15.27], [8.469, 8.559, 13.722], [9.949, 7.303, 13.447], [7.899, 4.823, 15.18], [2.584, 4.338, 16.471], [0.516, 0.954, 16.393], [5.981, 3.908, 14.54]]}, "structure_after_r2SCAN": {"cell_angstrom": [10.5, 10.5, 29.0], "elements": "O O O O Si O O Si Si Si O O Si O O O O Si Si O O O O O Si Si O Si O O O O O Si Si Si O Si Si Si Si O O O O O O Si O O O O O O O O O O Si Si Si O O Si O O Si O O O Si O O O O O Hf O O Hf O O O O Hf O O O O O O O Hf O Hf O Hf O O Hf O O Hf Hf Hf Hf O Hf Hf O O Hf O O Hf O O O O O O Hf Hf O Hf O O O O O Hf Hf Hf O O Hf O Hf O O Hf O O O Mg O O O Mg Nb Mg O O O O O O Nb Nb O Nb O O O O Mg", "tags": "1011010000011000100100010110010101111111100011011001010111101110100100012111122221221221111122111222111211122112121221212111211212122222122112221111111111111111111111", "positions_angstrom": [[0.485, 7.802, 9.931], [8.428, 9.501, 7.474], [1.243, 2.472, 9.676], [9.798, 9.797, 14.41], [6.46, 1.243, 5.998], [9.919, 5.37, 10.17], [7.334, 5.438, 5.715], [0.918, 10.482, 6.512], [5.293, 10.36, 8.242], [8.407, 6.592, 6.173], [3.147, 2.494, 6.081], [8.642, 2.606, 14.11], [8.6, 5.052, 11.147], [2.041, 4.934, 6.051], [6.105, 4.55, 7.964], [6.341, 0.931, 7.59], [4.999, 10.39, 9.808], [0.314, 2.493, 8.324], [7.405, 8.448, 8.17], [2.376, 9.651, 9.906], [0.814, 1.424, 7.234], [8.409, 8.034, 5.342], [5.873, 8.886, 7.781], [5.059, 5.313, 10.184], [0.693, 5.272, 6.919], [3.882, 9.482, 10.602], [6.102, 4.07, 12.517], [3.574, 0.929, 6.126], [9.287, 2.164, 8.718], [4.872, 2.998, 10.197], [3.861, 0.274, 7.602], [3.744, 10.19, 12.076], [2.281, 0.068, 5.614], [0.905, 9.25, 9.349], [0.965, 7.595, 13.345], [2.112, 4.999, 12.002], [8.204, 3.236, 17.7], [0.703, 6.231, 9.706], [8.578, 9.88, 10.47], [9.082, 4.153, 14.152], [2.278, 10.296, 12.704], [7.872, 6.982, 7.665], [10.147, 10.115, 5.563], [5.003, 0.852, 5.328], [4.414, 8.012, 10.719], [8.554, 9.301, 11.96], [0.218, 3.897, 7.583], [8.642, 2.225, 10.213], [1.527, 1.035, 12.006], [9.927, 5.966, 6.148], [1.153, 6.205, 8.146], [7.956, 3.665, 10.465], [7.592, 0.254, 5.337], [1.513, 8.856, 12.487], [3.555, 4.084, 8.091], [7.814, 0.825, 10.375], [1.687, 6.114, 13.134], [7.132, 9.9, 14.074], [0.874, 2.302, 11.269], [6.264, 4.364, 6.333], [4.99, 4.145, 11.43], [10.096, 10.098, 9.891], [1.967, 5.686, 10.56], [4.898, 4.13, 9.005], [9.79, 2.108, 11.352], [6.743, 2.852, 5.883], [3.355, 4.049, 6.466], [3.628, 4.522, 12.247], [0.94, 9.397, 7.716], [4.732, 4.597, 5.777], [8.635, 9.6, 5.865], [7.628, 8.723, 9.74], [4.384, 9.952, 21.382], [2.793, 2.573, 17.366], [8.597, 7.828, 15.726], [0.499, 4.748, 19.509], [9.562, 4.732, 18.116], [7.153, 1.206, 23.141], [1.855, 9.95, 21.175], [0.613, 2.952, 22.764], [7.152, 8.208, 23.153], [5.574, 10.024, 17.554], [7.152, 4.701, 23.147], [4.709, 4.706, 23.19], [4.316, 1.162, 17.937], [4.709, 8.2, 23.192], [4.388, 2.954, 21.376], [5.671, 4.948, 18.894], [5.76, 1.263, 19.351], [8.179, 4.799, 19.632], [0.508, 1.029, 18.984], [5.626, 2.185, 14.839], [5.858, 2.953, 22.77], [9.631, 9.952, 21.384], [7.271, 1.295, 14.688], [2.992, 4.543, 19.221], [6.726, 3.121, 19.055], [4.711, 1.205, 23.192], [7.104, 6.461, 21.192], [5.856, 9.952, 22.773], [0.387, 6.287, 17.403], [0.474, 8.08, 19.295], [9.317, 1.435, 17.659], [0.607, 6.453, 22.766], [1.633, 2.858, 19.066], [1.59, 9.835, 19.021], [3.027, 1.198, 19.544], [3.27, 8.202, 21.661], [5.852, 6.453, 22.773], [7.78, 1.06, 16.494], [0.203, 3.146, 17.599], [8.517, 8.204, 21.675], [0.606, 9.255, 17.147], [7.102, 9.954, 21.188], [6.815, 6.54, 19.121], [4.387, 6.454, 21.373], [9.965, 4.706, 23.194], [5.224, 2.968, 17.584], [1.906, 8.206, 23.139], [5.692, 8.261, 19.447], [9.633, 6.456, 21.38], [1.76, 6.389, 19.032], [7.004, 10.054, 19.048], [3.001, 8.204, 19.52], [3.273, 4.704, 21.658], [8.24, 1.313, 19.492], [8.732, 9.88, 17.936], [1.859, 2.955, 21.175], [1.298, 7.881, 14.924], [1.906, 4.7, 23.132], [4.377, 8.349, 17.947], [3.274, 1.203, 21.658], [8.52, 4.705, 21.673], [9.966, 1.204, 23.193], [9.635, 2.956, 21.38], [0.611, 9.95, 22.765], [8.262, 8.076, 19.501], [8.523, 1.204, 21.67], [1.906, 1.2, 23.129], [8.233, 6.261, 17.568], [9.519, 8.057, 17.827], [1.856, 6.459, 21.18], [9.964, 8.201, 23.197], [7.108, 2.958, 21.186], [1.261, 3.02, 15.919], [6.833, 7.257, 14.047], [5.997, 7.322, 17.098], [9.166, 4.732, 12.65], [5.977, 7.008, 10.701], [7.131, 6.571, 15.748], [1.176, 5.948, 15.538], [3.381, 6.511, 17.648], [3.053, 9.948, 17.567], [5.292, 5.142, 15.956], [7.616, 6.273, 11.151], [1.264, 3.629, 12.114], [2.29, 10.544, 14.321], [4.01, 4.543, 17.222], [0.797, 9.984, 15.397], [-0.074, 4.404, 15.052], [8.327, 8.553, 13.683], [9.882, 7.392, 13.223], [7.805, 4.888, 14.996], [2.57, 4.614, 15.996], [0.351, 1.188, 16.04], [5.885, 4.013, 14.406]]}, "run_times": ["melt and quench of 2 cells with the learned potential PET-MAD, 64 runs (166 atoms): 3,460 to 5,289 s each on 4 vCPUs (AMD EPYC).", "r²SCAN relaxation, 128 runs (166 atoms): 103 to 1,461 s each on 16 vCPUs (AMD EPYC, Intel Xeon).", "HSE06 single point, 4 runs (166 atoms): 423 to 511 s each on 16 vCPUs (AMD EPYC)."]}